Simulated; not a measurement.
{"formula": "LaFeGeSi", "space_group": "P2_1/m", "property": "altermagnetism and spin splitting", "method": {"name": "r²SCAN", "program": "dft", "known_error": "Its classing of a given order agreed with a second analysis for all 137 antiferromagnets in our tests, so it is as sure as the calculated order and structure."}, "notes": ["In the calculated order, spins are opposed in half of the Fe–Fe pairs at 3.08 Å and in half at 4.02 Å. The real crystal's pattern can be another.", "The remaining notes are on the crystal's structure and ground state.", "r²SCAN puts the magnetic metals Cr, Fe and Co too low in energy beside many of their compounds, so one that has been made can seem unstable, most of all where that element is among its competing phases.", "A non-collinear magnetic order, of which none was calculated, may be lower.", "r²SCAN can give a metal moments that are too large, or that the real one lacks, and can choose the wrong order."], "caution": "The crystal's structure or ground state is in some doubt; see the notes after the results.", "values": {"is_altermagnet": false, "largest_spin_moment_within_a_sphere_μB": 2.02}, "structure": {"cell": {"a": 4.454, "b": 4.151, "c": 8.487, "beta": 103.52}, "sites": [["La", "2e", 0.1091, 0.25, 0.2083], ["Fe", "2e", 0.3813, 0.25, 0.6052], ["Ge", "2e", 0.446, 0.25, 0.902], ["Si", "2e", 0.8263, 0.25, 0.5044]], "relaxed_in": "r²SCAN", "starting_structure": "a calculated one from the Open Quantum Materials Database"}, "ground_state": {"method": "r²SCAN", "program": "dft", "energy_above_hull_meV_per_atom": 15, "magnetic_order": "antiferromagnetic"}, "notes_on_the_results": {"notes": ["It isn't an altermagnet, since a translation takes one spin's atoms to the other's, which makes the two spins' bands the same at every k-point. None of the orders that were searched is one.", "The remaining notes are on the crystal's structure and ground state.", "In its magnetic order, a distortion strains the crystal by up to 0.2% and shifts atoms by up to 0.03 Å, which is averaged out in the structure that is given."]}}